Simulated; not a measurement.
{"material": "amorphous SiO₂/largely crystalline HfO₂ with an oxide layer of 75% Li and 25% Ga", "family": "dipole layers between amorphous silica and largely crystalline hafnia", "design": {"dopant": "Li", "codopant": "Ga", "share": 25}, "added_cations_1e14_per_cm2": {"Ga": 1.81, "Li": 5.44}, "method": "Learned potentials made this structure. NEP89 quenched the two films, and PET-MAD relaxed them, and then, with every mass set to 25 u, melted the middle of the stack at 5000 K, held it at 3200 K for 4.5 ps, cooled it to 1400 K in 9 ps and then to 100 K, and relaxed it. r²SCAN at 500 eV (PAW, Γ point, dipole correction) then relaxed it for up to 12 steps, towards 0.12 eV/Å. Atoms tagged 0 stayed where the potentials put them, and those tagged 2 moved as one body. The undoped stacks' and crystalline oxides' values were calculated beforehand in the DFT code, with the same PAW files. A threshold shift is the vacuum step of a blank, which is the same stack with a layer of HfO₂, less this stack's.", "check_against_measurements": "This method missed its check: for six elements, differences between mean shifts were 0.32 V off, where 0.25 was allowed and predicting no change gives 0.44. That supports a large change's direction, and not its size. The other quantities are unchecked. No measured shift was compared for Ga. No measured shift was compared for Li.", "limits": "There is no silicon channel, gate metal or fixed charge, and the layer was put at the interface by hand. The potentials have no explicit long-range electrostatics. PET-MAD's energies favour large dipoles more than r²SCAN's do, so it probably exaggerates differences between layers. The slab's free faces can set its gap. The melt's height is fixed by an assumed volume for each oxide, which the added thickness mostly repeats.", "note": "This is one small glass. Its step scatters from glass to glass by 0.6 to 1.2 V, depending on the layer, so only the mean of many is a prediction. A state's shares are as the DFT code divides it among the atoms, and another division would give other shares.", "zero_of_the_shifts": "The blank only adds HfO₂ to HfO₂, which should shift nothing, yet its vacuum step lies 0.26 ± 0.05 V from that of the stack with no layer, for an unknown cause. So the zero of these shifts is unsure by about that much, and those from the blank were mostly more negative than the measured ones.", "threshold_shift_of_all_cells_V": {"mean": -0.715, "standard_error": 0.075, "cells": 126, "mean_from_the_stack_with_no_layer": -0.449}, "r2SCAN": {"vacuum_step_hafnia_less_silica_eV": -0.895, "slab_gap_eV": 3.885, "highest_filled_state_shares": {"O": 0.92, "Si": 0.05, "Hf": 0.0, "Li": 0.03, "Ga": 0.0}, "lowest_empty_state_shares": {"O": 0.48, "Si": 0.0, "Hf": 0.51, "Li": 0.0, "Ga": 0.01}, "threshold_shift_V": -0.567, "largest_force_left_eV_per_angstrom": 0.101, "dopants": {"Ga": {"effective_coordination_number": 4.26, "oxygen_bond_angstrom": 1.894, "share_of_its_oxygens_on_Si": 0.38, "share_of_its_oxygens_on_Hf": 0.62}, "Li": {"effective_coordination_number": 2.71, "oxygen_bond_angstrom": 1.924, "share_of_its_oxygens_on_Si": 0.69, "share_of_its_oxygens_on_Hf": 0.5}}, "Si_O_Si_bridges": 42, "oxygens_on_one_Si": 12, "O_O_bonds": 0}, "structure_from_the_learned_potentials": {"cell_angstrom": [10.5, 10.5, 28.0], "elements": "O Si O O O O O O O O O O O Si Si Si O O Si Si O O O O Si Si O Si Si O Si O Si O O O O Si O Si Si O O O Si O O O O O Si O O O O O O O Si O Si O Si O O Si Si Si Si O O O Hf O O Hf Hf O O O O O O O O O O O O Hf O O O Hf O Hf O O O O O O Hf O Hf O O Hf Hf Hf O O Hf O O O Hf Hf O O O O Hf O Hf Hf O Hf O Hf O Hf O O Hf Hf O O O Hf O O O Hf O Li O Li O Li Li Li Li O Ga O Ga O", "tags": "01100111000100001100110111110001100100111000001010010110000111100011001111121122222111212221111211212221112211212222112211212122112221122211121211111111111111", "positions_angstrom": [[9.02, 7.674, 6.369], [9.236, 6.949, 14.315], [4.822, 7.836, 12.211], [6.569, 7.898, 8.978], [5.704, 0.952, 8.02], [3.628, 9.662, 13.585], [5.9, 5.984, 10.74], [2.645, 1.868, 9.748], [7.184, 9.766, 6.431], [5.627, 4.313, 5.802], [6.888, 3.154, 7.687], [1.14, 2.785, 11.645], [9.786, 10.264, 6.328], [10.114, 6.482, 6.707], [3.222, 9.884, 6.649], [6.782, 3.162, 6.059], [9.919, 6.506, 12.888], [1.888, 7.633, 13.006], [4.653, 4.762, 7.068], [9.652, 3.538, 6.343], [3.409, 6.177, 11.011], [0.94, 6.606, 10.831], [3.261, 10.345, 8.201], [5.667, 2.356, 10.066], [4.772, 6.275, 11.857], [2.21, 6.006, 9.971], [1.774, 9.873, 10.386], [0.99, 6.428, 12.467], [9.175, 4.836, 8.965], [6.327, 1.685, 5.568], [5.993, 0.391, 6.496], [6.978, 0.028, 10.117], [4.844, 9.395, 12.534], [0.166, 2.249, 6.202], [3.303, 5.57, 6.644], [6.343, 1.741, 12.312], [5.41, 5.811, 8.034], [2.508, 6.942, 7.061], [4.694, 10.471, 11.309], [5.922, 0.993, 10.945], [7.583, 9.069, 9.668], [2.224, 7.022, 8.653], [3.272, 8.268, 6.568], [9.987, 6.098, 8.299], [8.67, 9.215, 6.859], [1.891, 0.118, 6.027], [8.181, 8.655, 11.177], [4.352, 3.371, 7.905], [6.378, 9.598, 13.04], [10.084, 5.055, 5.896], [0.534, 0.724, 6.731], [9.671, 4.288, 10.359], [1.067, 7.062, 6.349], [9.619, 3.646, 13.283], [2.524, 8.163, 15.454], [8.748, 9.251, 8.481], [8.274, 3.358, 5.487], [9.363, 3.619, 7.926], [5.638, 2.512, 8.493], [1.32, 2.638, 14.295], [7.938, 9.339, 12.696], [5.057, 5.304, 13.117], [2.545, 3.086, 10.793], [4.597, 10.316, 5.928], [0.81, 0.624, 8.36], [6.348, 6.304, 9.234], [0.74, 3.484, 13.091], [2.253, 8.848, 14.017], [2.168, 0.381, 9.25], [7.698, 5.417, 9.229], [8.484, 8.331, 13.877], [2.165, 4.391, 9.797], [6.948, 7.96, 17.165], [0.078, 8.586, 18.883], [8.403, 9.274, 16.508], [2.02, 0.868, 22.08], [0.983, 7.703, 17.143], [7.324, 3.776, 18.846], [3.769, 7.267, 22.512], [3.769, 10.074, 22.453], [7.268, 10.076, 22.46], [7.271, 2.017, 22.511], [3.77, 4.824, 22.458], [2.674, 8.823, 18.026], [5.755, 1.821, 17.277], [5.232, 6.907, 18.224], [9.01, 4.871, 20.504], [0.164, 6.063, 18.019], [9.018, 7.592, 20.696], [9.019, 0.87, 22.083], [5.518, 10.119, 20.499], [2.606, 6.378, 17.329], [2.254, 1.239, 16.472], [5.518, 0.338, 18.46], [0.434, 9.683, 16.763], [2.02, 6.119, 22.085], [4.187, 2.423, 14.747], [7.667, 6.148, 17.735], [9.008, 10.12, 20.498], [0.098, 0.952, 18.625], [7.267, 4.826, 22.466], [5.518, 4.87, 20.503], [5.521, 0.869, 22.084], [7.005, 3.378, 14.234], [5.719, 4.969, 18.305], [3.837, 3.912, 18.762], [3.769, 2.015, 22.51], [0.27, 3.455, 20.984], [9.794, 10.022, 15.027], [1.894, 0.193, 18.159], [2.017, 4.866, 20.502], [10.322, 7.421, 15.402], [3.771, 8.704, 20.981], [2.02, 2.34, 20.693], [5.52, 7.592, 20.699], [2.017, 10.115, 20.497], [1.886, 4.797, 18.357], [9.099, 4.705, 18.242], [0.267, 10.074, 22.45], [0.27, 7.267, 22.51], [9.767, 1.325, 15.656], [0.248, 3.679, 18.915], [0.27, 8.704, 20.98], [1.459, 4.974, 12.97], [7.27, 3.46, 20.987], [9.342, 9.996, 18.299], [7.271, 7.268, 22.513], [3.77, 3.456, 20.984], [9.53, 3.845, 16.411], [5.22, 3.211, 13.298], [0.271, 2.015, 22.509], [9.018, 6.121, 22.088], [5.522, 2.342, 20.698], [3.689, 0.993, 18.657], [4.038, 7.761, 16.801], [5.52, 6.12, 22.088], [9.02, 2.344, 20.696], [0.268, 4.825, 22.455], [7.314, 9.278, 18.825], [3.997, 2.695, 16.751], [5.24, 9.386, 17.204], [2.019, 7.589, 20.695], [5.716, 7.407, 15.685], [7.269, 8.709, 20.984], [8.17, 5.842, 14.74], [0.711, 8.502, 10.142], [3.758, 3.212, 11.82], [6.056, 5.707, 14.916], [1.077, 9.93, 14.071], [2.581, 1.202, 14.457], [8.99, 4.887, 11.922], [7.987, 1.864, 13.25], [10.443, 2.66, 10.083], [1.998, 3.654, 16.772], [0.684, 2.476, 16.062], [8.788, 0.129, 13.151], [8.575, 4.01, 14.856], [5.095, 4.439, 16.519]]}, "structure_after_r2SCAN": {"cell_angstrom": [10.5, 10.5, 28.0], "elements": "O Si O O O O O O O O O O O Si Si Si O O Si Si O O O O Si Si O Si Si O Si O Si O O O O Si O Si Si O O O Si O O O O O Si O O O O O O O Si O Si O Si O O Si Si Si Si O O O Hf O O Hf Hf O O O O O O O O O O O O Hf O O O Hf O Hf O O O O O O Hf O Hf O O Hf Hf Hf O O Hf O O O Hf Hf O O O O Hf O Hf Hf O Hf O Hf O Hf O O Hf Hf O O O Hf O O O Hf O Li O Li O Li Li Li Li O Ga O Ga O", "tags": "01100111000100001100110111110001100100111000001010010110000111100011001111121122222111212221111211212221112211212222112211212122112221122211121211111111111111", "positions_angstrom": [[9.02, 7.674, 6.369], [9.181, 7.041, 14.224], [4.745, 7.866, 12.108], [6.569, 7.898, 8.978], [5.704, 0.952, 8.02], [3.557, 9.744, 13.429], [5.871, 5.979, 10.726], [2.663, 1.868, 9.715], [7.184, 9.766, 6.431], [5.627, 4.313, 5.802], [6.888, 3.154, 7.687], [1.102, 2.809, 11.571], [9.786, 10.264, 6.328], [10.114, 6.482, 6.707], [3.222, 9.884, 6.649], [6.782, 3.162, 6.059], [9.854, 6.596, 12.792], [1.825, 7.7, 12.895], [4.653, 4.762, 7.068], [9.652, 3.538, 6.343], [3.359, 6.143, 10.991], [0.891, 6.62, 10.755], [3.261, 10.345, 8.201], [5.717, 2.388, 10.059], [4.724, 6.293, 11.818], [2.173, 5.993, 9.941], [1.779, 9.887, 10.395], [0.922, 6.487, 12.389], [9.175, 4.836, 8.965], [6.327, 1.685, 5.568], [5.993, 0.391, 6.496], [7.01, 0.058, 10.105], [4.778, 9.426, 12.406], [0.166, 2.249, 6.202], [3.303, 5.57, 6.644], [6.246, 1.733, 12.314], [5.41, 5.811, 8.034], [2.508, 6.942, 7.061], [4.668, 10.477, 11.16], [5.915, 1.004, 10.915], [7.573, 9.077, 9.651], [2.224, 7.022, 8.653], [3.272, 8.268, 6.568], [9.987, 6.098, 8.299], [8.67, 9.215, 6.859], [1.891, 0.118, 6.027], [8.15, 8.636, 11.144], [4.352, 3.371, 7.905], [6.304, 9.619, 12.937], [10.084, 5.055, 5.896], [0.534, 0.724, 6.731], [9.654, 4.287, 10.36], [1.067, 7.062, 6.349], [9.557, 3.715, 13.171], [2.442, 8.328, 15.315], [8.748, 9.251, 8.481], [8.274, 3.358, 5.487], [9.363, 3.619, 7.926], [5.638, 2.512, 8.493], [1.266, 2.735, 14.198], [7.868, 9.389, 12.612], [4.994, 5.354, 13.095], [2.512, 3.1, 10.731], [4.597, 10.316, 5.928], [0.81, 0.624, 8.36], [6.348, 6.304, 9.234], [0.673, 3.55, 12.985], [2.17, 8.961, 13.856], [2.168, 0.381, 9.25], [7.698, 5.417, 9.229], [8.415, 8.419, 13.811], [2.123, 4.389, 9.721], [6.888, 8.158, 16.97], [0.042, 8.856, 18.714], [8.362, 9.456, 16.339], [1.965, 1.13, 21.897], [0.943, 7.89, 17.001], [7.274, 4.006, 18.675], [3.714, 7.528, 22.328], [3.714, 10.336, 22.269], [7.213, 10.337, 22.277], [7.216, 2.279, 22.327], [3.714, 5.086, 22.274], [2.653, 9.017, 17.878], [5.784, 2.02, 17.14], [5.202, 7.124, 18.042], [8.954, 5.133, 20.321], [0.115, 6.278, 17.885], [8.963, 7.854, 20.513], [8.964, 1.132, 21.899], [5.463, 10.381, 20.316], [2.561, 6.572, 17.181], [2.186, 1.385, 16.314], [5.51, 0.511, 18.257], [0.395, 9.864, 16.584], [1.965, 6.38, 21.901], [4.147, 2.466, 14.68], [7.62, 6.354, 17.533], [8.953, 10.381, 20.315], [0.05, 1.195, 18.392], [7.212, 5.088, 22.282], [5.463, 5.132, 20.32], [5.466, 1.131, 21.901], [6.962, 3.45, 14.145], [5.67, 5.18, 18.134], [3.788, 4.121, 18.612], [3.714, 2.276, 22.327], [0.215, 3.717, 20.801], [9.736, 10.18, 14.867], [1.842, 0.37, 18.0], [1.962, 5.128, 20.319], [10.269, 7.523, 15.294], [3.716, 8.966, 20.798], [1.965, 2.602, 20.51], [5.464, 7.853, 20.516], [1.962, 10.377, 20.314], [1.837, 4.995, 18.183], [9.048, 4.925, 18.076], [0.212, 10.336, 22.267], [0.215, 7.528, 22.327], [9.671, 1.482, 15.497], [0.19, 3.906, 18.75], [0.215, 8.965, 20.797], [1.39, 5.036, 12.886], [7.214, 3.722, 20.804], [9.285, 10.243, 18.103], [7.216, 7.53, 22.33], [3.715, 3.717, 20.801], [9.518, 4.005, 16.281], [5.168, 3.26, 13.252], [0.216, 2.277, 22.326], [8.963, 6.383, 21.904], [5.467, 2.604, 20.515], [3.67, 1.221, 18.392], [3.994, 7.95, 16.622], [5.465, 6.382, 21.905], [8.964, 2.605, 20.513], [0.213, 5.087, 22.272], [7.247, 9.514, 18.636], [3.95, 2.817, 16.673], [5.194, 9.587, 16.977], [1.964, 7.851, 20.512], [5.667, 7.574, 15.5], [7.214, 8.971, 20.801], [8.115, 5.922, 14.614], [0.729, 8.513, 10.158], [3.722, 3.258, 11.752], [5.965, 5.803, 14.827], [0.991, 10.034, 13.882], [2.536, 1.33, 14.362], [8.886, 4.96, 11.859], [7.888, 1.917, 13.226], [10.336, 2.612, 10.111], [1.955, 3.801, 16.643], [0.621, 2.612, 15.958], [8.704, 0.206, 13.004], [8.532, 4.089, 14.744], [5.03, 4.594, 16.377]]}, "run_times": ["melt and quench of 2 cells with the learned potential PET-MAD, 64 runs (158 atoms): 2,067 to 6,569 s each on 4 vCPUs (AMD EPYC, Intel Xeon).", "r²SCAN relaxation, 126 runs (158 atoms): 96 to 869 s each on 16 vCPUs (AMD EPYC, Intel Xeon).", "HSE06 single point, 4 runs (158 atoms): 362 to 880 s each on 16 vCPUs (AMD EPYC, Intel Xeon)."]}